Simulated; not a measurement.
{"formula": "LaCr(PO4)2", "space_group": "P-3", "property": "orbital make-up of the electronic states", "method": {"name": "r²SCAN+U (U = 1 eV on Cr), with Löwdin's projections of the states", "program": "our DFT code", "known_error": "In our tests on eleven compounds of Cr to Ni, VASP's U, which acts on other orbitals than our DFT code's, gave the d states 1 to 9 points more of the valence edge, in one made the lowest empty state another band's, and moved the d states' centre up by up to 0.4 eV and the anion's p down by up to 0.6 in the five where those were compared, while another choice of orbitals often changes a share by 10 to 60% of itself."}, "notes": ["Our DFT code projects the states on free atoms' orbitals, made orthogonal by Löwdin's method, and our own script averages over energy, so counts and shares are approximate.", "A shell's centre is the mean energy of the middle 80% of its filled states, over all its element's atoms, and its marks are the means around their 10% and 90% points. Its count includes its share of the bonds, so a formally empty shell has one too.", "What a shell has below the lowest energy that is counted, as in the 2s bands of N, O and F, is left out, so its count can be short.", "Energies are from the valence-band top, and states are counted down to −12 eV. A shell may have gaps between its marks, so its centre is a mean and needn't be a level. Weight in a distant band can pull a mark far out, and the centre too.", "The U lowers the filled states of the shell that it acts on and raises the empty ones, so these figures depend on its size.", "The shares of the highest filled and the lowest empty state are means over any states that are degenerate with them. Those within 0.3 eV can differ, since a flatter band nearby can outweigh that state.", "The rest of the states lies in shells that aren't named, such as most elements' outer s, or in no orbital, as between the atoms. Most metals' empty p shells aren't projected on, so their neighbours' counts and shares take in part of that weight.", "The d shell of La is wide enough to take in part of the neighbours' states, so its weight in the filled states can be too high.", "The f shell of La is empty in the free atom, so its count is mixed in from other states, and its weight in the filled states depends much on the projection.", "r²SCAN puts the empty f levels of La too low, so their share of the lowest empty states can be too high.", "The remaining notes are on the crystal's structure and ground state.", "In our tests on oxides, the gap in r²SCAN with a U missed measured ones by 0.5 eV on average, and was about as often too wide as too narrow.", "r²SCAN+U can choose the wrong magnetic order, or give one to a crystal that really has none."], "caution": "The crystal's structure or ground state is in some doubt; see the notes after the results.", "structure": {"cell": {"a": 4.886, "c": 6.914}, "sites": [["La", "1a", 0, 0, 0], ["Cr", "1b", 0, 0, 0.5], ["P", "2d", "1/3", "2/3", 0.2526], ["O", "2d", "1/3", "2/3", 0.0306], ["O", "6g", 0.0743, 0.3374, 0.3174]], "relaxed_in": "r²SCAN+U (U = 1 eV on Cr)", "starting_structure": "a calculated one from the Alexandria database"}, "values": {"filled_shells": {"La 5d": {"electrons_per_atom": 1.0, "centre_eV": -3.47, "lower_mark_eV": -6.3, "upper_mark_eV": -1.2}, "La 4f": {"electrons_per_atom": 0.2, "centre_eV": -2.29, "lower_mark_eV": -5.5, "upper_mark_eV": -0.9}, "Cr 3d": {"electrons_per_atom": 4.0, "centre_eV": -2.15, "lower_mark_eV": -6.3, "upper_mark_eV": -0.2}, "P 3p": {"electrons_per_atom": 1.0, "centre_eV": -5.66, "lower_mark_eV": -6.8, "upper_mark_eV": -3.1}, "O 2p": {"electrons_per_atom": 5.0, "centre_eV": -3.37, "lower_mark_eV": -6.9, "upper_mark_eV": -1.2}}, "shares_within_0.3_eV_of_the_valence_band_top_percent": {"Cr 3d": 54, "O 2p": 41, "La 5d": 1, "the rest": 3}, "shares_within_0.3_eV_of_the_conduction_band_bottom_percent": {"Cr 3d": 63, "O 2p": 16, "La 4f": 8, "P 3p": 2, "La 5d": 1, "the rest": 11}, "shares_of_the_highest_filled_state_percent": {"Cr 3d": 52, "O 2p": 44, "the rest": 3}, "shares_of_the_lowest_empty_state_percent": {"Cr 3d": 66, "O 2p": 15, "La 4f": 3, "P 3p": 2, "La 5d": 1, "the rest": 13}, "other_spins_edge_below_the_valence_band_top_eV": 0.84, "other_spins_edge_above_the_conduction_band_bottom_eV": 0.31, "top_and_bottom_have_opposite_spins": false}, "ground_state": {"method": "r²SCAN+U", "program": "our DFT code", "energy_above_hull_meV_per_atom": 21, "magnetic_order": "ferromagnetic", "kind_of_order_is_decided_in_this_method": false}, "notes_on_the_results": {"notes": ["The remaining notes are on the crystal's structure and ground state.", "The magnetic order is undecided, since the lowest states are too close to rank with confidence.", "The gap depends on the order: in r²SCAN+U and on the same k-points, another state, with opposed spins and no net moment, has a gap that is 0.13 eV wider."]}, "run_times": {"this_property": ["Our DFT code, r²SCAN+U single point with density of states (12 atoms, 144 k-points, 1,352-point k-mesh for the density of states, spin-polarised): 22 s on 16 vCPUs (AMD EPYC)."]}}